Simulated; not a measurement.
{"formula": "Li4SrCu3F12", "space_group": "Im-3", "property": "a calculation that gave no result", "of": {"calculation": "magnetocrystalline anisotropy", "settings": {"functional": "r2SCAN", "self-consistent": false}}, "method": {"name": "magnetocrystalline anisotropy, for the crystal as relaxed in r²SCAN+U (U = 3 eV on Cu)", "program": "dft"}, "notes": ["The remaining notes are on the crystal's structure and ground state.", "In our tests on five chlorides and bromides, the gap in r²SCAN with a U was up to 1.5 eV too narrow. We have tested no fluoride, whose gap may be several eV too narrow.", "r²SCAN+U can choose the wrong magnetic order, or give one to a crystal that really has none."], "caution": "The crystal's structure or ground state is in some doubt; see the notes after the results.", "structure": {"cell": {"a": 7.406}, "sites": [["Li", "8c", 0.25, 0.25, 0.25], ["Sr", "2a", 0, 0, 0], ["Cu", "6b", 0, 0.5, 0.5], ["F", "24g", 0, 0.1741, 0.3105]], "relaxed_in": "r²SCAN+U (U = 3 eV on Cu)", "starting_structure": "a calculated one from the Alexandria database"}, "ground_state": {"method": "r²SCAN+U", "program": "dft", "energy_above_hull_meV_per_atom": 0, "magnetic_order": "ferromagnetic", "kind_of_order_is_decided_in_this_method": false}, "notes_on_the_results": {"notes": ["It gave no orbital moments. These values may be far off, even in sign, since it is an insulator whose Cu has 5 of one spin's d orbitals, and 4 of the other's, over 80% full. In r²SCAN the spin moments within atomic spheres are Cu 0.76, F 0.06 μB. This calculation leaves out the U, so its moments and gap differ from the ground state's. The net spin moment gives μ₀M = 0.17 T. Without spin–orbit coupling, and on a rough k-mesh, the gap is about 2.4 eV. The crystal and its order are cubic, so to second order in the coupling no direction is favoured. The fourth-order constant that is left isn't calculated. No orbital moments are given, since they come from second variation, which fails for this crystal. The finest k-mesh has 64 points, with a smearing of 0.05 eV.", "The remaining notes are on the crystal's structure and ground state.", "The magnetic order is undecided, since the lowest states are too close to rank with confidence."]}, "run_times": {"this_calculation": ["r²SCAN single point with force-theorem magnetic anisotropy, stopped by an error (20 atoms, 4×4×4 k-mesh, spin-polarised): 21 s on 16 vCPUs (Intel Xeon).", "r²SCAN single point (20 atoms, 4×4×4 k-mesh, spin-polarised): 41 s on 4 vCPUs (Intel Xeon).", "Together these used 8.3 vCPU-minutes."]}}